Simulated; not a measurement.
{"formula": "Zn2SeS", "space_group": "P-4m2", "property": "point defect", "of": {"defect": "Se on Zn's site"}, "method": {"name": "r²SCAN supercell at one k-point, searched from several starting structures in PBEsol, corrected for its size, and set against HSE06's band edges", "program": "VASP 6.6.1, with our DFT code for the band edges and the permittivity, and pydefect 0.10.1 for the correction", "known_error": "This sort of defect wasn't checked systematically, but donors' levels deeper than 0.1 eV were 0.4 eV from measured ones on average, and anion vacancies' 0.6 eV; formation energies were 0.5 eV off for Schottky and Frenkel pairs, nearly all in halides, and a like calculation of neutral oxygen vacancies was 0.8 eV off."}, "notes": ["The remaining notes are on the crystal's structure and ground state.", "The gap in r²SCAN is typically 20 to 30% too narrow, by our tests."], "caution": "Some of these results are doubtful; see the notes after them.", "values": {"host_band_gap_eV": 2.76, "stable_charges": [2, 1, 0, -1, -2], "transition_levels": [{"charges": "+2/+1", "above_valence_band_eV": 0.18, "below_conduction_band_eV": 2.58}, {"charges": "+1/0", "above_valence_band_eV": 0.62, "below_conduction_band_eV": 2.14}, {"charges": "0/-1", "above_valence_band_eV": 2.01, "below_conduction_band_eV": 0.75}, {"charges": "-1/-2", "above_valence_band_eV": 2.02, "below_conduction_band_eV": 0.73}], "formation_energy_with_fermi_level_at_valence_band_top_eV": {"+2": 1.16, "+1": 1.34, "0": 1.96, "-1": 3.97, "-2": 5.99}, "formation_energy_with_fermi_level_in_mid_gap_eV": 1.96, "growth_for_these_energies": {"favours_the_defect": "most", "chemical_potentials_from_elements_at_0_K_eV": {"Se": 0.0, "Zn": -1.7}, "in_equilibrium_with": ["the phases into which the crystal would decompose, in its place", "elemental Se", "solid ZnSe from the Materials Project"]}, "opposite_growth": {"chemical_potentials_from_elements_at_0_K_eV": {"Se": -1.7, "Zn": 0.0}, "in_equilibrium_with": ["the phases into which the crystal would decompose, in its place", "elemental Zn", "solid ZnSe from the Materials Project"], "adds_to_formation_energy_eV": 3.4}, "unpaired_electrons": {"+2": 0, "+1": 1, "0": 0, "-1": 1, "-2": 0}, "capture_of_a_carrier": {"charge_before": -1, "captures": "hole", "zero_phonon_line_eV": 2.01, "relaxation_energy_eV": 1.12, "mean_phonon_energy_meV": 12, "huang_rhys_factor": 92.8, "classical_barrier_to_nonradiative_capture_eV": 0.17, "emission_peak_if_radiative_eV": 0.88, "emission_width_at_300_K_eV": 0.57}}, "structure": {"cell": {"a": 3.909, "c": 5.527}, "sites": [["Zn", "2g", 0, 0.5, 0.2629], ["Se", "1a", 0, 0, 0], ["S", "1c", 0.5, 0.5, 0.5]], "relaxed_in": "r²SCAN", "starting_structure": "a calculated one from the Materials Project"}, "ground_state": {"method": "r²SCAN", "program": "our DFT code", "energy_above_hull_meV_per_atom": 10, "magnetic_order": "none"}, "notes_on_the_results": {"notes": ["Charges from +4 to −2 were calculated, in a supercell of 48 atoms whose images lie 10.3 Å apart. There, at one mean-value k-point, away from Γ, VASP relaxed 27 defect structures with PBEsol, and then, with r²SCAN, the best at each charge that the defect held. A relaxation stops, often at its first step in the second functional, once it is predicted to gain under 4 meV more in the first or 8 meV in the second, and that gain is counted. One that runs out of steps may have up to 50 meV left. The size correction (after Kumagai and Oba) uses a static permittivity of 9.0.", "Aligned by the mean electrostatic potential, HSE06's valence-band top lies 0.38 eV below r²SCAN's, and its conduction-band bottom 0.21 eV above r²SCAN's, whose gap is 2.16 eV with the supercell's settings. Unless it is said below, a deep level stays put while those edges move, so its depth changes by that edge's shift.", "At a charge of +2, it has 2 Se at 2.49 Å and 2 S at 2.54 Å, where Zn had 2 S at 2.35 Å and 2 Se at 2.44 Å. At a charge of +1, with one unpaired electron and 73% of the atoms' spin on one Se and one S, it has 2 S at 2.48 to 3.00 Å and 2 Se at 2.50 Å, where Zn had 2 S at 2.35 Å and 2 Se at 2.44 Å, and lies 0.5 Å off the site. At a charge of 0, it has 2 Se at 2.50 Å and 1 S at 2.49 Å, where Zn had 2 S at 2.35 Å and 2 Se at 2.44 Å (of which 1 S is now 3.34 Å away), and lies 0.8 Å off the site. At a charge of −1, with one unpaired electron and 52% of the atoms' spin on one Se, it has 1 S at 2.27 Å, 1 Zn at 2.62 Å and 1 Se at 2.80 Å, where Zn had 2 S at 2.35 Å and 2 Se at 2.44 Å (of which 1 Se is now 3.33 Å away and 1 S is now 2.97 Å away), and lies 1.2 Å off the site, and one S atom has moved 0.8 Å away from the defect's site. At a charge of −2, it has 1 S at 2.29 Å, 1 Zn at 2.42 Å and 1 Se at 2.83 Å, where Zn had 2 S at 2.35 Å and 2 Se at 2.44 Å (of which 1 Se is now 3.40 Å away and 1 S is now 3.43 Å away), and lies 1.5 Å off the site, and one S atom has moved 1.1 Å away from the defect's site.", "These energies put the crystal 10 meV per atom above its competing phases of other formulas, which is within the functional's error, so it is taken as level with them, which narrows the chemical potentials' range or fixes them.", "At a charge of −1 the defect can capture a hole from the valence-band top, which frees 2.01 eV. The atoms then move, by 12.7 amu^½ Å in mass-weighted distance, and give 1.12 eV to phonons, so the emission peaks at 0.88 eV. Of that relaxation, 0.10 eV is the correction for the cell's size, mostly for the ions' polarisation beyond it. The motion and its forces are only those within the cell. By the forces that set off that motion, the phonons' mean energy is 12 meV, and so the Huang–Rhys factor is 93. That makes the band 0.27 eV wide at half its height in the cold, and 0.57 eV at 300 K. The two states' parabolas cross 0.17 eV up, which is the classical barrier to capture without light. Any error in HSE06's gap passes into these energies. Stiff modes rule the phonons' mean energy, so the Huang–Rhys factor is a lower bound. In our tests in GaN, this method's emission peaks were 0.15 to 0.9 eV too low.", "That near the valence-band top, and at so high a charge, (+2/+1) may not lie in the gap at all, given the error of the correction for the cell's size.", "The level (+2/+1) lies inside r²SCAN's own valence band, and would leave the gap if it moved with that edge to HSE06's. The charge −1 is stable by only 0.01 eV, which is within this method's error, so it may not be stable at all. Only the nearest neighbours are listed, so longer bonds may be left out. HSE06 often makes so wide a gap too narrow, by a few tenths of an eV or, in the widest, by over 2 eV, so levels may lie further from one edge or both than is given, and one just inside the true gap may be missed. The edges' error also passes into the formation energies of charged states, and of those with a shallow or localised carrier."]}, "run_times": {"this_property": ["Our DFT code, r²SCAN single point (4 atoms, 96 k-points): 10 s on 4 vCPUs (AMD EPYC 7R43).", "Our DFT code, HSE06 single point (4 atoms, 108 k-points): 9 s on 16 vCPUs (Intel Xeon).", "Our DFT code, r²SCAN single point with band energies (4 atoms, 216 k-points, bands at 4 k-points): 4 s on 4 vCPUs (AMD EPYC 9R45).", "Our DFT code, r²SCAN DFPT Γ-point phonons, permittivity and Born charges with their ground state (4 atoms, 245 k-points, further k-points of its own for the field's response): 20 s on 4 vCPUs (AMD EPYC 9R45).", "pydefect, finite-size charge corrections, 26 runs: 2 to 3 s each on 4 vCPUs, summing to 58 s.", "Its runs, timed or not, include those on the perfect crystal, and any on an element, but not those behind its hull of competing phases."]}}